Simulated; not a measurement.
{"formula": "SrAg3O4", "space_group": "Pm-3n", "property": "orbital make-up of the electronic states", "method": {"name": "r²SCAN, with Löwdin's projections of the states", "program": "our DFT code", "known_error": "In our tests on 61 crystals, our DFT code and VASP agreed within 0.05 eV on a centre and 1 point on a share nine times in ten, but another choice of orbitals often changes a share by 10 to 60% of itself, and typically moves a centre by 0.1 eV, or by 0.3 for an early metal's d and 0.7 for a metal's p."}, "notes": ["Our DFT code projects the states on free atoms' orbitals, made orthogonal by Löwdin's method, and our own script averages over energy, so counts and shares are approximate.", "A shell's centre is the mean energy of the middle 80% of its filled states, over all its element's atoms, and its marks are the means around their 10% and 90% points. Its count includes its share of the bonds, so a formally empty shell has one too.", "What a shell has below the lowest energy that is counted, as in the 2s bands of N, O and F, is left out, so its count can be short.", "Energies are from the Fermi level, and states are counted down to −12 eV. A shell may have gaps between its marks, so its centre is a mean and needn't be a level. Weight in a distant band can pull a mark far out, and the centre too.", "Densities of states are of both spins, and are converged to about 5%, except beside narrow peaks and in dips. Those at the Fermi level are averaged over about 0.1 eV, so beside a steep edge they take in its tail.", "The rest of the states lies in shells that aren't named, such as most elements' outer s, or in no orbital, as between the atoms. Most metals' empty p shells aren't projected on, so their neighbours' counts and shares take in part of that weight.", "The empty d shell of Sr is projected on for the shares, and not for the counts.", "The d shell of Sr is wide enough to take in part of the neighbours' states, so its weight at the Fermi level can be too high."], "caution": "The crystal's structure or ground state is in some doubt; see the notes after the results.", "structure": {"cell": {"a": 6.059}, "sites": [["Ag", "6c", 0.25, 0, 0.5], ["Sr", "2a", 0, 0, 0], ["O", "8e", 0.25, 0.25, 0.25]], "relaxed_in": "r²SCAN", "starting_structure": "a calculated one, made by putting other elements into a structure from the Materials Project or the Crystallography Open Database and relaxing it with the learned potential PET-OMat"}, "values": {"filled_shells": {"Ag 4d": {"electrons_per_atom": 9.4, "centre_eV": -4.34, "lower_mark_eV": -6.1, "upper_mark_eV": -2.1}, "O 2p": {"electrons_per_atom": 5.1, "centre_eV": -3.58, "lower_mark_eV": -6.2, "upper_mark_eV": -1.5}}, "states_at_the_fermi_level_per_eV_per_atom": 0.36, "mean_states_per_eV_per_atom_in_ranges_from_the_fermi_level": {"−1.5 to 0 eV": 0.24, "−0.3 to 0 eV": 0.31, "0 to 0.3 eV": 0.46, "0 to 1.5 eV": 0.25}, "shares_at_the_fermi_level_percent": {"O 2p": 54, "Ag 4d": 39, "the rest": 7}, "states_at_the_fermi_level_per_eV_per_atom_of_its_element": {"Ag 4d": 0.37, "Sr 4d": 0.014, "O 2p": 0.39}}, "ground_state": {"method": "r²SCAN", "program": "our DFT code", "energy_above_hull_meV_per_atom": 0, "magnetic_order": "none"}, "notes_on_the_results": {"notes": ["Within 1.5 eV of the Fermi level the density of states, per eV and atom and averaged over about 0.1 eV, is highest (0.51) at +0.15 eV. It stays above half of that from −0.58 to +0.38 eV. Unaveraged, it is under 0.002, as in a gap or a very light band, from about +1.08 to +1.38 eV.", "The remaining notes are on the crystal's structure and ground state.", "By the formula's charges, there are holes on its Ag or its anions, which r²SCAN may spread too far. So the real crystal may have moments or a gap, as most other salts with such holes do in our calculations."]}, "run_times": {"this_property": ["Our DFT code, r²SCAN single point with density of states, 2 runs (16 atoms, 6×6×6 k-mesh, 11×11×11 k-mesh for the density of states): 16 to 18 s each on 16 vCPUs (Intel Xeon).", "Of these, the runs added for the analysis of the shells (methods run: r²SCAN) used 4.3 vCPU-minutes.", "Of these, the runs added for the analysis of the Fermi level (methods run: r²SCAN) used 4.8 vCPU-minutes.", "A calculation may also rest on runs that weren't added for it."]}}